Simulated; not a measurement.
{"formula": "YCuO2", "space_group": "P6_3/mmc", "property": "Seebeck coefficient against doping and temperature", "of": {"carriers": "electrons"}, "method": {"name": "Boltzmann equation at a constant relaxation time, on r²SCAN's bands with spin–orbit coupling", "program": "The DFT code and BoltzTraP2 26.3.1", "known_error": "In our only tests with gaps over 1 eV in r²SCAN, on three oxides and TiCoSb, whose gaps reach 2.2 eV, it fell short of all 14 measured coefficients, typically by a third. Our checks add no k-points between the lines that a note describes, so a value can occasionally be off by several times what they show, above all where many bands cross near an edge, as in a supercell."}, "notes": ["Each mass is that of one parabolic band with as many electrons and the same conductivity or Seebeck coefficient.", "The values without an axis are for grains of all orientations side by side.", "While one sign of carrier conducts, the coefficient depends on how the relaxation time changes with energy, and not on its length. The second set of values has scattering in proportion to the density of states, which in doped crystals missed measurements by more, nearly always falling short, and sometimes had the wrong sign.", "Doping only moves the Fermi level in the static crystal's bands, which is crude at 10²¹ per cm³. Phonon drag and polarons are left out, and whether the crystal can be so doped or so heated isn't calculated.", "The remaining notes are on the crystal's structure and ground state.", "r²SCAN binds monovalent Cu in oxides too weakly against divalent Cu and the metal, by about 0.1 eV for each Cu atom in our test against measurement. So it makes Cu₂O unstable against CuO and Cu, though the real one is stable.", "r²SCAN puts Cu's and Ag's filled d levels too high, so such a compound's gap is typically 0.8 to 1.5 eV too narrow, and can close."], "caution": "Some of these results are doubtful; see the notes after them.", "values": {"net_doping_per_cm3": [1e+18, 1e+19, 1e+20, 1e+21], "seebeck_coefficient_microvolt_per_K": {"300 K": [-573, -376, -190, -63], "600 K": [-673, -475, -282, -118], "900 K": [-733, -535, -339, -160]}, "seebeck_coefficient_with_scattering_by_density_of_states_microvolt_per_K": {"300 K": [-520, -323, -139, null], "600 K": [-608, -410, -217, -59], "900 K": [-662, -464, -268, -92]}, "seebeck_coefficient_by_axis_microvolt_per_K": {"a": {"300 K": [-571, -374, -187, -58], "600 K": [-666, -468, -274, -107], "900 K": [-720, -522, -326, -145]}, "c": {"300 K": [-579, -382, -197, null], "600 K": [-690, -492, -298, null], "900 K": [-757, -559, null, null]}}, "conductivity_over_relaxation_time_1e18_per_ohm_m_s": {"300 K": [0.034, 0.34, 3.3, 29], "600 K": [0.031, 0.31, 3.0, 27], "900 K": [0.027, 0.27, 2.7, 24]}, "conductivity_over_relaxation_time_by_axis_1e18_per_ohm_m_s": {"a": {"300 K": [0.036, 0.36, 3.5, 29], "600 K": [0.032, 0.31, 3.1, 26], "900 K": [0.026, 0.26, 2.6, 22]}, "c": {"300 K": [0.03, 0.3, 3.0, null], "600 K": [0.03, 0.3, 2.9, null], "900 K": [0.028, 0.28, null, null]}}, "fermi_level_above_the_conduction_band_bottom_eV": {"300 K": [-0.11, -0.05, 0.03, 0.17], "600 K": [-0.27, -0.15, -0.03, 0.15], "900 K": [-0.47, -0.29, -0.1, 0.11]}, "conductivity_mass_in_electron_masses": {"300 K": [0.83, 0.83, 0.85, 0.97], "600 K": [0.91, 0.91, 0.93, 1.1], "900 K": [1.0, 1.0, 1.1, 1.2]}, "seebeck_mass_in_electron_masses": {"300 K": [1.9, 1.9, 1.9, 2.2], "600 K": [2.0, 2.0, 2.0, 2.2], "900 K": [2.1, 2.1, 2.1, 2.2]}, "highest_power_factor_over_relaxation_time_1e10_W_per_m_K2_s": {"300 K": null, "600 K": 38, "900 K": 61}, "doping_at_that_power_factor_per_cm3": {"300 K": null, "600 K": 7e+20, "900 K": 1e+21}, "seebeck_coefficient_at_that_power_factor_microvolt_per_K": {"300 K": null, "600 K": -136, "900 K": -160}, "gap_of_these_bands_eV": 2.94}, "structure": {"cell": {"a": 3.533, "c": 11.329}, "sites": [["Y", "2a", 0, 0, 0], ["Cu", "2c", "1/3", "2/3", 0.25], ["O", "4f", "1/3", "2/3", 0.0904]], "relaxed_in": "r²SCAN", "starting_structure": "a calculated one from the Materials Project"}, "ground_state": {"method": "r²SCAN", "program": "dft", "energy_above_hull_meV_per_atom": 20, "magnetic_order": "none"}, "notes_on_the_results": {"notes": ["The bands have a gap of 2.94 eV, against a gap of 2.96 eV without spin–orbit coupling.", "Within 0.3 eV of their bottom, the conduction bands have minima at M (3 valleys) and at Γ (one valley, 0.09 eV higher). Valleys with a barrier of under 15 meV between them count as one. Where two bands cross, the interpolation can make the crossing look like a valley.", "The sums count the calculated bands' states within 1.2 eV of the band edges, with BoltzTraP2's limit on the Fermi function's argument (fd._FD_XMAX) set to 60. For the second set, our script finds the mean squared velocity at each energy in bins of 0.005 meV, on up to eight randomly shifted k-meshes.", "BoltzTraP2 interpolated the bands from 279 k-points that symmetry leaves distinct, and misses further points near the edges by about 1 meV. The crystal's lattice planes lie up to 11.3 Å apart, so each k-point near a band edge was put on a line of 16 across the zone, at right angles to those planes. As a check, the sums were repeated with lines of half as many, and with a Fourier series that is smoother from one line to the next, each time with other random shifts. That changes the given tables of Seebeck coefficients and conductivities by 5% or less, with a coefficient's size taken as at least 86 μV/K and at most 500. Any that it changes by over 5%, or doesn't give, is null, as is an axis's coefficient wherever its conductivity is. So is any mass or power factor that rests on one, or itself changes by over 10%, or whose best doping isn't settled.", "The highest power factor is sought among the dopings of 10¹⁷ to 10²¹ per cm³ that give the coefficient the carriers' own sign, and leave the Fermi level within 0.5 eV of the gap. At 900 K it is still rising at one of those limits."]}, "run_times": {"this_property": ["r²SCAN+SOC single point with band energies, 2 runs (8 atoms, 98 k-points): 13 s (bands at 48 k-points) and 28 s (bands at 98 k-points) on 16 vCPUs (AMD EPYC).", "r²SCAN+SOC single point with band energies (8 atoms, 98 k-points, bands at 171 k-points): 4.2 min on 4 vCPUs (Intel Xeon).", "BoltzTraP2, band interpolation and Boltzmann transport, 3 runs (8 atoms, 10 bands): from 45 s (155 irreducible k-points) to 58 s (279 irreducible k-points) on 4 vCPUs (AMD EPYC), summing to 2.6 min.", "BoltzTraP2, band interpolation and search for valleys (8 atoms, 10 bands, 114 irreducible k-points): 2 s on 4 vCPUs (AMD EPYC).", "Together these used 38 vCPU-minutes."]}}